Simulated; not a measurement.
{"material": "amorphous SiO₂/largely crystalline HfO₂ with an oxide layer of 50% Y and 50% Zr", "family": "dipole layers between amorphous silica and largely crystalline hafnia", "design": {"dopant": "Y", "codopant": "Zr", "share": 50}, "added_cations_1e14_per_cm2": {"Y": 3.63, "Zr": 3.63}, "method": "Learned potentials made this structure. NEP89 quenched the two films, and PET-MAD relaxed them, and then, with every mass set to 25 u, melted the middle of the stack at 5000 K, held it at 3200 K for 4.5 ps, cooled it to 1400 K in 9 ps and then to 100 K, and relaxed it. r²SCAN at 500 eV (PAW, Γ point, dipole correction) then relaxed it for up to 12 steps, towards 0.12 eV/Å. Atoms tagged 0 stayed where the potentials put them, and those tagged 2 moved as one body. The undoped stacks' and crystalline oxides' values were calculated beforehand in the DFT code, with the same PAW files. A threshold shift is the vacuum step of a blank, which is the same stack with a layer of HfO₂, less this stack's.", "check_against_measurements": "This method missed its check: for six elements, differences between mean shifts were 0.32 V off, where 0.25 was allowed and predicting no change gives 0.44. That supports a large change's direction, and not its size. The other quantities are unchecked. Measured with Y alone, in other stacks: −0.14 V for 0.1 nm of its oxide, and −0.22 V for 0.7 nm (Zheng et al., IEEE Transactions on Electron Devices, 2022). No measured shift was compared for Zr.", "limits": "There is no silicon channel, gate metal or fixed charge, and the layer was put at the interface by hand. The potentials have no explicit long-range electrostatics. PET-MAD's energies favour large dipoles more than r²SCAN's do, so it probably exaggerates differences between layers. The slab's free faces can set its gap. The melt's height is fixed by an assumed volume for each oxide, which the added thickness mostly repeats.", "note": "This is one small glass. Its step scatters from glass to glass by 0.6 to 1.2 V, depending on the layer, so only the mean of many is a prediction. A state's shares are as the DFT code divides it among the atoms, and another division would give other shares.", "zero_of_the_shifts": "The blank only adds HfO₂ to HfO₂, which should shift nothing, yet its vacuum step lies 0.26 ± 0.05 V from that of the stack with no layer, for an unknown cause. So the zero of these shifts is unsure by about that much, and those from the blank were mostly more negative than the measured ones.", "threshold_shift_of_all_cells_V": {"mean": -0.286, "standard_error": 0.068, "cells": 128, "mean_from_the_stack_with_no_layer": -0.021}, "r2SCAN": {"vacuum_step_hafnia_less_silica_eV": -1.656, "slab_gap_eV": 4.494, "highest_filled_state_shares": {"Si": 0.01, "O": 0.95, "Hf": 0.01, "Y": 0.01, "Zr": 0.02}, "lowest_empty_state_shares": {"Si": 0.0, "O": 0.4, "Hf": 0.59, "Y": 0.01, "Zr": 0.01}, "threshold_shift_V": -0.746, "largest_force_left_eV_per_angstrom": 0.114, "dopants": {"Y": {"effective_coordination_number": 5.02, "oxygen_bond_angstrom": 2.266, "share_of_its_oxygens_on_Si": 0.44, "share_of_its_oxygens_on_Hf": 0.56}, "Zr": {"effective_coordination_number": 5.22, "oxygen_bond_angstrom": 2.076, "share_of_its_oxygens_on_Si": 0.41, "share_of_its_oxygens_on_Hf": 0.53}}, "Si_O_Si_bridges": 41, "oxygens_on_one_Si": 14, "O_O_bonds": 0}, "structure_from_the_learned_potentials": {"cell_angstrom": [10.5, 10.5, 29.0], "elements": "Si O O O O O Si Si Si O O Si O O O O Si O Si O O Si Si O O O Si O O Si O O Si Si O Si O Si O O Si Si Si O O O O O Si O O O O O O O O O Si O O O Si O Si O Si O O O Si O Hf Hf Hf O O O O O O O O O O O O Hf Hf Hf O O Hf Hf Hf O Hf Hf O Hf Hf O O O O O Hf O O O Hf Hf O Hf O O O Hf O Hf O O O O O O O O Hf O O O O O O Hf Hf Hf O Hf O O O O O O O Y Y O O Zr O O O Zr O O Y O O O Y Zr Zr O", "tags": "1110001011101001010110000001010001111000110010010101001010110110100101012222112221122111111211222121212111221111211122122111122222122121222111221111111111111111111111", "positions_angstrom": [[0.849, 8.146, 11.325], [9.435, 5.132, 9.707], [4.915, 9.654, 10.122], [1.648, 9.165, 5.562], [3.771, 7.743, 5.184], [7.476, 1.032, 5.825], [1.74, 4.817, 13.057], [8.667, 5.42, 8.238], [5.396, 7.373, 13.362], [1.504, 9.545, 14.887], [5.201, 3.974, 10.936], [5.131, 8.196, 5.971], [2.507, 1.136, 16.183], [7.151, 5.95, 8.118], [3.136, 3.356, 7.128], [4.456, 8.33, 12.376], [9.757, 3.975, 6.216], [6.591, 8.243, 14.025], [4.71, 3.02, 7.1], [3.378, 2.107, 10.773], [1.572, 4.4, 9.279], [0.182, 9.459, 6.178], [2.316, 7.725, 5.881], [6.136, 0.165, 7.848], [9.752, 8.157, 5.841], [8.655, 4.036, 7.405], [6.038, 0.501, 6.288], [1.972, 3.378, 13.781], [9.465, 2.635, 5.411], [0.507, 5.221, 10.246], [4.958, 1.707, 6.162], [1.26, 6.576, 5.461], [10.224, 6.617, 6.026], [3.847, 8.688, 10.908], [4.951, 3.763, 13.536], [4.82, 2.546, 10.23], [0.742, 7.872, 12.883], [5.891, 5.716, 7.13], [1.317, 1.88, 8.429], [0.708, 3.971, 6.933], [6.177, 0.042, 9.516], [4.741, 4.764, 12.262], [0.189, 0.71, 8.588], [9.818, 6.382, 7.597], [8.555, 0.352, 12.18], [0.458, 9.828, 7.754], [9.933, 0.17, 5.462], [5.994, 1.396, 10.433], [9.016, 1.282, 6.179], [0.729, 4.502, 11.744], [6.062, 6.858, 5.956], [10.241, 0.655, 10.147], [9.345, 1.273, 7.799], [4.539, 5.926, 8.021], [3.715, 7.43, 9.89], [2.402, 7.455, 7.491], [9.92, 8.826, 10.888], [9.585, 5.311, 5.288], [2.704, 0.084, 14.929], [5.718, 6.068, 12.426], [4.741, 8.423, 7.542], [2.228, 9.108, 11.066], [8.964, 0.95, 13.679], [5.104, 2.772, 8.644], [9.031, 10.18, 10.806], [5.697, 9.625, 5.465], [1.774, 3.389, 7.998], [0.948, 6.772, 10.441], [5.662, 4.224, 6.53], [4.566, 6.684, 14.641], [3.788, 7.325, 8.298], [7.687, 9.978, 9.889], [4.414, 4.462, 23.376], [7.915, 9.714, 23.394], [6.164, 1.798, 22.279], [7.914, 0.682, 22.002], [2.798, 4.484, 19.444], [4.451, 1.749, 18.287], [6.166, 8.42, 23.763], [4.416, 3.209, 21.791], [7.918, 8.464, 21.809], [2.666, 7.252, 20.06], [10.436, 1.584, 13.537], [6.162, 5.609, 23.808], [6.161, 0.363, 23.815], [9.643, 9.861, 19.895], [6.203, 2.129, 20.238], [2.423, 5.995, 18.008], [4.368, 8.428, 19.646], [6.434, 6.148, 18.086], [6.161, 7.269, 20.055], [4.414, 0.682, 21.994], [9.702, 5.958, 18.662], [0.98, 3.44, 19.657], [4.414, 9.716, 23.391], [0.914, 0.683, 21.995], [0.914, 4.463, 23.381], [7.849, 3.35, 19.656], [4.417, 8.462, 21.807], [4.665, 4.486, 15.413], [7.913, 4.462, 23.379], [3.05, 4.497, 16.567], [2.664, 0.366, 23.812], [7.571, 1.998, 18.094], [8.141, 7.225, 18.271], [2.642, 2.009, 20.16], [2.666, 7.052, 22.288], [9.661, 3.17, 23.754], [9.604, 2.059, 19.889], [6.171, 9.759, 19.556], [4.452, 3.196, 19.716], [0.889, 8.722, 19.689], [9.667, 8.422, 23.764], [7.985, 8.731, 19.652], [5.954, 4.503, 19.292], [0.694, 4.699, 17.877], [7.915, 5.937, 21.996], [9.664, 1.8, 22.283], [9.69, 2.156, 16.536], [9.666, 7.053, 22.289], [2.666, 5.611, 23.809], [0.787, 7.224, 18.29], [2.698, 9.782, 19.895], [9.675, 7.325, 20.227], [5.497, 2.666, 15.822], [2.666, 3.17, 23.747], [0.91, 3.21, 21.797], [9.666, 0.365, 23.816], [2.664, 1.799, 22.277], [7.914, 3.21, 21.794], [6.42, 0.069, 16.033], [9.664, 5.61, 23.809], [0.916, 5.935, 21.995], [4.169, 9.595, 17.846], [0.915, 8.461, 21.807], [9.717, 0.832, 18.187], [0.914, 9.717, 23.39], [6.165, 7.053, 22.287], [6.163, 3.168, 23.748], [2.651, 0.666, 18.395], [8.173, 4.662, 18.007], [4.13, 9.78, 15.102], [4.416, 5.935, 21.99], [2.664, 8.423, 23.761], [1.154, 5.7, 14.262], [3.139, 0.922, 13.598], [2.448, 7.275, 16.309], [5.542, 1.177, 14.324], [1.208, 2.995, 16.022], [3.168, 5.265, 12.355], [8.855, 10.17, 14.67], [6.117, 0.494, 17.948], [4.364, 6.832, 18.114], [7.728, 1.955, 14.165], [9.479, 7.644, 15.642], [4.317, 8.135, 16.241], [8.208, 9.903, 17.775], [6.243, 7.838, 16.764], [7.699, 3.123, 16.198], [6.277, 5.098, 16.327], [9.717, 4.559, 20.072], [1.153, 2.111, 18.168], [1.738, 1.82, 12.231], [0.805, 7.655, 14.867], [7.828, 8.826, 15.676], [0.869, 10.09, 18.079]]}, "structure_after_r2SCAN": {"cell_angstrom": [10.5, 10.5, 29.0], "elements": "Si O O O O O Si Si Si O O Si O O O O Si O Si O O Si Si O O O Si O O Si O O Si Si O Si O Si O O Si Si Si O O O O O Si O O O O O O O O O Si O O O Si O Si O Si O O O Si O Hf Hf Hf O O O O O O O O O O O O Hf Hf Hf O O Hf Hf Hf O Hf Hf O Hf Hf O O O O O Hf O O O Hf Hf O Hf O O O Hf O Hf O O O O O O O O Hf O O O O O O Hf Hf Hf O Hf O O O O O O O Y Y O O Zr O O O Zr O O Y O O O Y Zr Zr O", "tags": "1110001011101001010110000001010001111000110010010101001010110110100101012222112221122111111211222121212111221111211122122111122222122121222111221111111111111111111111", "positions_angstrom": [[0.897, 8.087, 11.195], [9.439, 5.13, 9.692], [4.91, 9.682, 10.08], [1.648, 9.165, 5.562], [3.771, 7.743, 5.184], [7.476, 1.032, 5.825], [1.814, 4.735, 12.913], [8.667, 5.42, 8.238], [5.513, 7.338, 13.143], [1.624, 9.414, 14.605], [5.238, 3.99, 10.772], [5.131, 8.196, 5.971], [2.643, 1.011, 15.872], [7.151, 5.95, 8.118], [3.136, 3.356, 7.128], [4.493, 8.339, 12.304], [9.757, 3.975, 6.216], [6.728, 8.178, 13.797], [4.71, 3.02, 7.1], [3.425, 2.068, 10.668], [1.593, 4.385, 9.268], [0.182, 9.459, 6.178], [2.316, 7.725, 5.881], [6.136, 0.165, 7.848], [9.752, 8.157, 5.841], [8.655, 4.036, 7.405], [6.038, 0.501, 6.288], [2.076, 3.247, 13.514], [9.465, 2.635, 5.411], [0.518, 5.236, 10.181], [4.958, 1.707, 6.162], [1.26, 6.576, 5.461], [10.224, 6.617, 6.026], [3.857, 8.708, 10.861], [5.059, 3.779, 13.295], [4.875, 2.521, 10.198], [0.832, 7.65, 12.719], [5.891, 5.716, 7.13], [1.317, 1.88, 8.429], [0.708, 3.971, 6.933], [6.2, 0.029, 9.491], [4.786, 4.802, 12.068], [0.189, 0.71, 8.588], [9.818, 6.382, 7.597], [8.523, 0.16, 12.108], [0.458, 9.828, 7.754], [9.933, 0.17, 5.462], [6.054, 1.378, 10.427], [9.016, 1.282, 6.179], [0.713, 4.575, 11.68], [6.062, 6.858, 5.956], [10.243, 0.609, 10.138], [9.345, 1.273, 7.799], [4.539, 5.926, 8.021], [3.736, 7.428, 9.885], [2.402, 7.455, 7.491], [9.953, 8.747, 10.8], [9.585, 5.311, 5.288], [2.827, -0.05, 14.635], [5.782, 6.099, 12.125], [4.741, 8.423, 7.542], [2.233, 9.128, 11.0], [9.063, 0.816, 13.528], [5.104, 2.772, 8.644], [9.04, 10.076, 10.724], [5.697, 9.625, 5.465], [1.774, 3.389, 7.998], [1.011, 6.779, 10.234], [5.662, 4.224, 6.53], [4.736, 6.578, 14.404], [3.788, 7.325, 8.298], [7.701, 9.909, 9.802], [4.578, 4.236, 22.996], [8.078, 9.488, 23.014], [6.328, 1.571, 21.9], [8.078, 0.456, 21.622], [2.955, 4.297, 19.132], [4.59, 1.601, 17.914], [6.33, 8.194, 23.384], [4.579, 2.983, 21.411], [8.082, 8.238, 21.429], [2.824, 7.047, 19.683], [10.509, 1.447, 13.276], [6.326, 5.383, 23.429], [6.325, 0.137, 23.436], [9.811, 9.685, 19.548], [6.361, 1.899, 19.84], [2.597, 5.854, 17.723], [4.538, 8.257, 19.3], [6.606, 5.996, 17.772], [6.331, 7.064, 19.705], [4.578, 0.455, 21.614], [9.864, 5.776, 18.314], [1.14, 3.26, 19.308], [4.578, 9.49, 23.011], [1.078, 0.457, 21.615], [1.078, 4.237, 23.002], [8.012, 3.161, 19.292], [4.581, 8.235, 21.428], [4.845, 4.366, 15.171], [8.077, 4.235, 23.0], [3.239, 4.364, 16.323], [2.828, 0.14, 23.432], [7.762, 1.836, 17.728], [8.319, 7.06, 17.923], [2.805, 1.804, 19.792], [2.83, 6.826, 21.909], [9.825, 2.944, 23.375], [9.763, 1.87, 19.518], [6.332, 9.56, 19.247], [4.605, 3.02, 19.348], [1.035, 8.554, 19.319], [9.831, 8.196, 23.385], [8.161, 8.557, 19.303], [6.115, 4.301, 18.933], [0.87, 4.53, 17.546], [8.079, 5.711, 21.616], [9.828, 1.574, 21.904], [9.86, 2.062, 16.198], [9.83, 6.827, 21.91], [2.83, 5.384, 23.429], [0.927, 7.063, 17.918], [2.842, 9.583, 19.542], [9.842, 7.137, 19.864], [5.647, 2.554, 15.525], [2.83, 2.944, 23.367], [1.074, 2.984, 21.418], [9.829, 0.139, 23.436], [2.828, 1.573, 21.898], [8.078, 2.984, 21.414], [6.528, -0.073, 15.776], [9.828, 5.384, 23.43], [1.08, 5.708, 21.615], [4.345, 9.461, 17.552], [1.079, 8.234, 21.428], [9.879, 0.7, 17.793], [1.078, 9.491, 23.01], [6.329, 6.826, 21.908], [6.327, 2.942, 23.369], [2.8, 0.494, 18.046], [8.335, 4.496, 17.69], [4.252, 9.664, 14.833], [4.58, 5.709, 21.611], [2.828, 8.196, 23.382], [1.266, 5.504, 14.228], [3.254, 0.774, 13.3], [2.637, 7.178, 16.055], [5.664, 1.004, 14.077], [1.373, 2.942, 15.739], [3.209, 5.268, 12.207], [9.046, 10.077, 14.567], [6.264, 0.358, 17.686], [4.541, 6.667, 17.789], [7.831, 1.824, 13.957], [9.609, 7.474, 15.43], [4.483, 8.024, 15.958], [8.354, 9.738, 17.465], [6.396, 7.716, 16.521], [7.856, 3.035, 15.865], [6.495, 4.994, 15.991], [9.884, 4.376, 19.73], [1.294, 1.937, 17.828], [1.786, 1.652, 12.009], [0.946, 7.514, 14.708], [7.987, 8.687, 15.479], [1.019, 9.923, 17.714]]}, "run_times": ["melt and quench of 2 cells with the learned potential PET-MAD, 64 runs (166 atoms): 2,063 to 6,118 s each on 4 vCPUs (AMD EPYC, Intel Xeon).", "r²SCAN relaxation, 128 runs (166 atoms): 125 to 1,102 s each on 16 vCPUs (AMD EPYC, Intel Xeon).", "HSE06 single point, 4 runs (166 atoms): 423 to 1,475 s each on 16 vCPUs (AMD EPYC, Intel Xeon)."]}